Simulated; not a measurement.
{"formula": "Cr4GaAl", "space_group": "Cmmm", "property": "magnetic ground state among collinear orders", "method": {"name": "r²SCAN", "program": "dft", "known_error": "On metals of V to Ni other than oxides and halides in our tests, it told rightly whether a magnet has a net moment or is an antiferromagnet in 82 of 96, made strong magnets' net moments 14% too large on average, and gave moments to 13 of 22 that have no magnetic order. Its competing phases and elements may have used any of our builds. Put on one zero, their energies agreed within 0.13 meV per atom in nine of ten, but about one magnetic run in fifty ended in another state."}, "notes": ["The moments are spins alone, and a site's is that within a sphere whose radius is about 0.4 of its atom's shortest bond.", "A label such as Cr1 counts that element's sites, in the structure's order.", "r²SCAN puts the magnetic metals Cr, Fe and Co too low in energy beside many of their compounds, so one that has been made can seem unstable, most of all where that element is among its competing phases.", "Plain r²SCAN's moments in the antiferromagnetic metals that we tested were about right where the measured ones are large, but 1 to 2 μB too high where those are about 2 μB or less. Plain r²SCAN also gives moments, small or large, to many metals that have no magnetic order."], "caution": "Some of these results are doubtful; see the notes after them.", "values": {"magnetic_order": "antiferromagnetic", "kind_of_order_is_decided_in_this_method": true, "net_moment_μB_per_formula_unit": 0.0, "site_moments_μB": {"Cr1": [2.48, -2.48], "Cr2": [2.48, -2.48], "Ga": [0.09, -0.09], "Al": [0.08, -0.08]}, "list_of_orders": [{"order": "the ground state's order (spins opposed in all of the Cr2–Cr2 pairs at 2.52 Å, all of the Cr1–Cr2 pairs at 2.52 Å and none of the Cr1–Cr1 pairs at 3.07 Å)", "energy_meV_per_magnetic_atom": -485}, {"order": "spins opposed in all of the Cr2–Cr2 pairs at 2.52 Å, all of the Cr1–Cr2 pairs at 2.52 Å and all of the Cr1–Cr1 pairs at 3.07 Å", "energy_meV_per_magnetic_atom": -286}, {"order": "spins opposed in none of the Cr2–Cr2 pairs at 2.52 Å, all of the Cr1–Cr2 pairs at 2.52 Å and all of the Cr1–Cr1 pairs at 3.07 Å", "energy_meV_per_magnetic_atom": -182}, {"order": "parallel spins (0.4 μB on Cr)", "energy_meV_per_magnetic_atom": 0}]}, "structure": {"cell": {"a": 4.27, "b": 8.842, "c": 4.27}, "sites": [["Cr", "4i", 0, 0.3265, 0], ["Cr", "4j", 0, 0.1741, 0.5], ["Ga", "2a", 0, 0, 0], ["Al", "2c", 0.5, 0, 0.5]], "relaxed_in": "r²SCAN", "starting_structure": "a calculated one from the Alexandria database"}, "ground_state": {"method": "r²SCAN", "program": "dft", "energy_above_hull_meV_per_atom": 23}, "notes_on_the_results": {"notes": ["By their coarse meshes of k-points, the list's energies can be several meV off.", "Another structure of this formula, one from OQMD in space group P4/mmm, lies 6 meV per atom below the crystal.", "Spins are opposed in all of the Cr2–Cr2 pairs at 2.52 Å and in all of the Cr1–Cr2 pairs at 2.52 Å. The spins form alternating (101) layers, 1.5 Å apart.", "This is the lowest state found from 39 collinear starts. The list's distances and energies, per Cr, are from rougher runs with fewer k-points, on one structure close to the final one. With the two compared states relaxed and with the full k-points, this state lies 285 meV per Cr below the state without moments. The list leaves out further states, from −181 up."]}}